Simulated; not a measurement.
{"formula": "Y3Mn2Ni7", "space_group": "R-3m", "property": "electric field gradients and quadrupole couplings", "method": {"name": "r²SCAN", "program": "our DFT code", "known_error": "In our tests on 74 crystals, none a known magnet or with a U, 83 quadrupole couplings lay typically 10% from the measured ones, but small ones can be far off, and in four salts with nearly degenerate d orbitals Fe's Mössbauer splittings were mostly 1.6 to 3 times too large."}, "notes": ["The gradients are for atoms at rest. Vzz is the tensor's principal value of largest size. A coupling is the size of eQVzz/h, for the isotope's tabulated quadrupole moment Q (Stone, IAEA, INDC(NDS)-0833, 2021). A site's number counts its element's sites in the structure's order.", "The gradients are those of the magnetic state, whose order, uneven filling of the orbitals or slight distortion can give a site a gradient or an asymmetry that the structure's symmetry forbids. Where it makes a site's atoms differ, the largest is given. An NQR line leaves out the hyperfine field of that order, which would split it.", "The remaining notes are on the crystal's structure and ground state.", "r²SCAN can give a metal moments that are too large, or that the real one lacks, and can choose the wrong order."], "caution": "Some of these results are doubtful; see the notes after them.", "values": {"sites": {"Y1": {"Vzz_1e21_V_per_m2": 4.52, "asymmetry": 0.0}, "Y2": {"Vzz_1e21_V_per_m2": 0.87, "asymmetry": 0.0}, "Mn": {"Vzz_1e21_V_per_m2": -4.5, "asymmetry": 0.0, "Vzz_axis": "along c", "isotope": "55Mn", "quadrupole_coupling_size_MHz": 35.9, "highest_NQR_line_MHz": 10.8}, "Ni1": {"Vzz_1e21_V_per_m2": -1.83, "asymmetry": 0.0, "isotope": "61Ni", "quadrupole_coupling_size_MHz": 7.18, "highest_NQR_line_MHz": 3.59}, "Ni2": {"Vzz_1e21_V_per_m2": -2.82, "asymmetry": 0.0, "isotope": "61Ni", "quadrupole_coupling_size_MHz": 11.0, "highest_NQR_line_MHz": 5.52}}}, "structure": {"cell": {"a": 5.076, "c": 24.044}, "sites": [["Y", "3a", 0, 0, 0], ["Y", "6c", 0, 0, 0.1391], ["Mn", "6c", 0, 0, 0.3327], ["Ni", "3b", 0, 0, 0.5], ["Ni", "18h", 0.1657, 0.8343, 0.4159]], "relaxed_in": "r²SCAN", "starting_structure": "a calculated one from the Alexandria database"}, "ground_state": {"method": "r²SCAN", "program": "our DFT code", "energy_above_hull_meV_per_atom": 0, "magnetic_order": "antiferromagnetic"}, "notes_on_the_results": {"notes": ["By Löwdin's projections, Mn's d orbitals hold 5.68 electrons, and dxy + dx²−y² − (dxz + dyz)/2 − dz² is −0.04, with z along the axis of Vzz. These counts move charge from anions to cations, so they compare only between sites with like neighbours, and to about 0.03 electron. A positive imbalance makes Vzz more positive, but uneven p orbitals, which aren't counted, often outweigh it.", "The gradient at Ni1 and Ni2 is less sure than the known error says. In our repeats of gradients over 0.3 × 10²¹ V/m² that passed our other checks, our DFT code's and VASP's sizes differed by over a quarter at 17 of 48 sites of Ni and 12 of 44 of Ir, against 4% of all others.", "At Y1, Y2, Ni1 and Ni2, a coarser mesh of k-points may change the gradient by up to a quarter, or by 0.04 × 10²¹ V/m² where it is small."]}, "run_times": {"this_property": ["Our DFT code, r²SCAN single point with electric field gradients, 2 runs (24 atoms, spin-polarised): 45 s (256 k-points) and 71 s (675 k-points) on 16 vCPUs (AMD EPYC).", "Our DFT code, r²SCAN single point (24 atoms, 256 k-points, spin-polarised): 31 s on 16 vCPUs (AMD EPYC).", "Together these used 39 vCPU-minutes."]}}